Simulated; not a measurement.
{"formula": "FeAlF5", "space_group": "Immm", "property": "surface energy and band edges", "of": {"face": "(0 1 1)", "terminations": ["F, with Fe at 0.99 Å beneath it as cut", "F, with AlF at 1.14 Å beneath it as cut"]}, "method": {"name": "r²SCAN+U (U = 2.5 eV on Fe) on a slab, with HSE06 for the band edges that are marked so", "program": "dft", "known_error": "Magnets with a gap are untested, and on ten faces of other crystals ionisation energies were on average 0.8 eV too low in r²SCAN and 0.4 eV off in HSE06, and up to 1.7 and 1.1 too low. No slab in those tests had a U."}, "notes": ["Those differ slightly, which adds to the error of any difference between the runs, and can by itself fail a check.", "The slab was started in the crystal's magnetic order, and no other was tried at the face.", "The band edges are the crystal's own, and leave out the face's states in the gap, which either side may hold.", "The moments are sizes, for each element's outermost atoms, however deep those lie. Each is within a sphere whose radius is about 0.4 of its atom's shortest bond, so a change in that bond at the face changes the value by that alone.", "The cut breaks 5.8 Al–F (1.82 Å) and 5.8 Fe–F (1.95 Å) bonds per nm², for the two new faces together.", "The slab's two sides differ, so its energy and stress are their means, and any pair of numbers is in the order of the terminations.", "The slab is bare and stoichiometric. A learned potential (PET-OMat) chose its cut and starting positions, from which r²SCAN+U relaxed it, with its middle held. A reconstruction may have been missed.", "The remaining notes are on the crystal's structure and ground state.", "In our tests on five chlorides and bromides, the gap in r²SCAN with a U was up to 1.5 eV too narrow. We have tested no fluoride, whose gap may be several eV too narrow.", "r²SCAN+U can choose the wrong magnetic order, or give one to a crystal that really has none."], "caution": "Some of these results are doubtful; see the notes after them.", "structure": {"cell": {"a": 3.564, "b": 6.205, "c": 7.476}, "sites": [["Fe", "2a", 0, 0, 0], ["Al", "2c", 0.5, 0.5, 0], ["F", "2d", 0.5, 0, 0.5], ["F", "4h", 0, 0.2926, 0.5], ["F", "4i", 0, 0, 0.2605]], "relaxed_in": "r²SCAN+U (U = 2.5 eV on Fe)", "starting_structure": "a measured one from the Crystallography Open Database", "slab": {"atoms": 70, "thickness_A": 23.9, "surface_cell": {"a": 5.17, "b": 7.13, "gamma": 69.9}}}, "values": {"mean_surface_energy_J_per_m2": 0.88, "ionisation_energy_eV": [5.67, 9.8], "electron_affinity_eV": [1.83, 5.97], "ionisation_energy_hse06_eV": [5.91, 10.14], "electron_affinity_hse06_eV": [1.27, 5.5], "filled_surface_states_above_valence_top_eV": 0.13, "empty_surface_states_below_conduction_bottom_eV": 1.01, "mean_tensile_surface_stress_averaged_over_directions_N_per_m": 0.4, "outer_atoms_move_out_from_slab_middle_A": [{"F": 0.01}, {"F": {"least": 0.2, "greatest": 0.33}}], "moment_within_spheres_of_topmost_atoms_μB": [{"Fe": 3.41}, {"Fe": 3.42}], "their_moment_within_spheres_in_the_crystal_μB": [{"Fe": 3.42}, {"Fe": 3.42}]}, "ground_state": {"method": "r²SCAN+U", "program": "dft", "energy_above_hull_meV_per_atom": 16, "magnetic_order": "antiferromagnetic"}, "notes_on_the_results": {"notes": ["Relaxing moves F atoms by up to 1.2 Å, so the values are of a face that has rearranged, and may no longer end as it was cut.", "In HSE06 the crystal and the slab may have their open shells in different states, so its band edges are less sure.", "The surface stress isn't converged with thickness: a thinner slab gives -0.2 N/m.", "In the slab's middle, the orbitals that have a U started from the crystal's own filling. Near its faces they went on from a thinner slab's, which had started from that too. The free atoms were slightly shaken. Some or all of the outer Fe ions ended in another filling than the crystal's. The outer ions' other fillings weren't searched, and one may lie lower."]}, "run_times": {"this_property": ["The learned potential PET-OMat, first guess at the structure, which DFT may not use (14 atoms): 7 s on 4 vCPUs (Intel Xeon).", "The learned potential PET-OMat, screening and relaxations of candidate slabs, 4 runs: from 75 s (at most 96 atoms, 1 face) to 8.8 min (at most 96 atoms, 12 faces) on 16 vCPUs, summing to 16 min.", "r²SCAN+U relaxation in a fixed cell, with its SCF unconverged, 3 runs (spin-polarised, cell with vacuum): from 8.8 min (42 atoms, 12 k-points) to 13 min (56 atoms, 9 k-points, 3 steps) on 16 vCPUs (AMD EPYC), summing to 33 min.", "r²SCAN+U relaxation in a fixed cell, 3 runs (spin-polarised, cell with vacuum): from 13 min (42 atoms, 12 k-points, 7 steps) to 50 min (56 atoms, 8 k-points, 10 steps) on 32 vCPUs (AMD EPYC), summing to 95 min.", "r²SCAN+U single point, 4 runs (spin-polarised): from 11 s (14 atoms, 72 k-points) to 1.7 min (56 atoms, 9 k-points, cell with vacuum) on 4 vCPUs, summing to 2.7 min.", "r²SCAN+U single point, 11 runs (spin-polarised): from 16 s (28 atoms, 48 k-points) to 8.1 min (70 atoms, 12 k-points, cell with vacuum) on 16 vCPUs (AMD EPYC), summing to 16 min.", "r²SCAN+U relaxation in a fixed cell (14 atoms, 72 k-points, spin-polarised, 6 steps): 4 s on one H100 GPU.", "r²SCAN+U relaxation in a fixed cell, 6 runs (spin-polarised): from 21 s (14 atoms, 72 k-points, 5 steps) to 18 min (84 atoms, 8 k-points, cell with vacuum, 11 steps) on 16 vCPUs (AMD EPYC), summing to 32 min.", "r²SCAN+U relaxation in a fixed cell (28 atoms, 32 k-points, spin-polarised, 8 steps): 2.6 min on 4 vCPUs (Intel Xeon 6975P-C).", "r²SCAN+U single point with band energies, 3 runs (spin-polarised, cell with vacuum): from 3.0 min (70 atoms, 12 k-points, bands at 29 k-points) to 3.3 min (84 atoms, 8 k-points, bands at 22 k-points) on 16 vCPUs (AMD EPYC), summing to 9.4 min.", "r²SCAN+U single point with band energies (14 atoms, 45 k-points, bands at 1 k-point, spin-polarised): 9 s on 4 vCPUs (AMD EPYC).", "HSE06 single point with band energies (14 atoms, 45 k-points, bands at 3 k-points, spin-polarised): 27 s on 16 vCPUs (AMD EPYC).", "HSE06 single point, 3 runs (spin-polarised, cell with vacuum): from 17 min (42 atoms, 6 k-points) to 94 min (56 atoms, 6 k-points) on 16 vCPUs (AMD EPYC), summing to 2.6 h.", "Together these used 122 vCPU-hours and 4 s of an H100.", "These runs were for 4 cuts of its faces together."]}}